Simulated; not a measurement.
{"formula": "LaCoS3", "space_group": "Pnma", "property": "elastic stiffness", "method": {"name": "r²SCAN, from the stresses under strains of about 1% with the atoms relaxed, at 0 K", "program": "dft", "known_error": "In our tests of r²SCAN on semiconductors and insulators without moments, the bulk modulus was typically 6% from the measured one (167 crystals), and the shear modulus 4%, mostly too high (57). The strained cells have tetrahedra with Blöchl's correction."}, "notes": ["The constants are the independent ones, in Voigt's notation, with x along a and y in the plane of a and b.", "The first three moduli are a polycrystal's, as Hill's means of Reuss's and Voigt's bounds, and they give the sound speeds and the Debye temperature. The hydrostatic bulk modulus is a single crystal's, in the limit of zero pressure. The minimum conductivity is Cahill's estimate of what vibrations alone would carry in the same solid fully disordered, at high temperature, and isn't the crystal's.", "An elastically stable crystal can still have unstable vibrations."], "caution": "The crystal's structure or ground state is in some doubt; see the notes after the results.", "structure": {"cell": {"a": 7.717, "b": 3.703, "c": 13.017}, "sites": [["La", "4c", 0.0943, 0.25, 0.17], ["Co", "4c", 0.3383, 0.25, 0.9506], ["S", "4c", 0.1972, 0.25, 0.7939], ["S", "4c", 0.3297, 0.25, 0.5011], ["S", "4c", 0.4941, 0.25, 0.0951]], "relaxed_in": "r²SCAN", "starting_structure": "a calculated one from the Alexandria database"}, "values": {"bulk_modulus_GPa": 97.6, "shear_modulus_GPa": 50.8, "young_modulus_GPa": 130, "poisson_ratio": 0.28, "elastically_stable": true, "elastic_constants_GPa": {"C11": 137, "C12": 58.1, "C13": 83.6, "C22": 203, "C23": 58.3, "C33": 143, "C44": 58.4, "C55": 45.7, "C66": 70.3}, "density_g_per_cm3": 5.25, "hydrostatic_bulk_modulus_GPa": 97.2, "bulk_modulus_bounds_GPa": [97.2, 98.1], "shear_modulus_bounds_GPa": [48.0, 53.7], "universal_anisotropy_index": 0.61, "bulk_over_shear_modulus": 1.92, "young_moduli_along_x_y_z_GPa": [84.8, 173, 88.7], "linear_compressibilities_along_x_y_z_per_TPa": [3.95, 2.77, 3.56], "longitudinal_sound_speed_km_per_s": 5.61, "transverse_sound_speed_km_per_s": 3.11, "mean_sound_speed_km_per_s": 3.47, "debye_temperature_K": 390, "minimum_lattice_thermal_conductivity_W_per_m_K": 0.94}, "ground_state": {"method": "r²SCAN", "program": "dft", "energy_above_hull_meV_per_atom": 71, "magnetic_order": "none"}, "notes_on_the_results": {"notes": ["The remaining notes are on the crystal's structure and ground state.", "In r²SCAN, a gap as narrow as this crystal's is often half the real one, or less."]}, "run_times": {"this_property": ["r²SCAN relaxation in a fixed cell for the elastic constants, 6 runs (20 atoms, 972 k-points): from 2.3 min to 3.5 min (both of those: 4 steps) on 16 vCPUs (Intel Xeon), summing to 17 min."]}}